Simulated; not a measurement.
{"formula": "Zr2TeSe2", "space_group": "Immm", "property": "Bader charges", "method": {"name": "r²SCAN+rVV10, with Bader's analysis of the density", "program": "our DFT code", "known_error": "In our tests on over 100 crystals, our DFT code's and VASP's mean charges of an element differed by 0.01 e in the median, and by about 0.3 e at most, in perchlorates, where our DFT code's match a calculation with all the electrons."}, "notes": ["A Bader charge is not an oxidation state: in a salt it's usually smaller, and in an alloy it also counts how the atoms share the space.", "Our own script averages the atoms' charges, and gives any maximum of the density on a bond between two like atoms of a non-metal or metalloid to those atoms.", "Electrons between the atoms, as in an electride, count as an atom's unless the density has a maximum there.", "The values leave out spin–orbit coupling."], "structure": {"cell": {"a": 3.855, "b": 5.317, "c": 12.122}, "sites": [["Zr", "4i", 0, 0, 0.1811], ["Te", "2b", 0, 0.5, 0.5], ["Se", "4j", 0.5, 0, 0.3398]], "relaxed_in": "r²SCAN+rVV10", "starting_structure": "a calculated one from the Alexandria database"}, "values": {"mean_charges_e": {"Zr": 1.73, "Te": -1.01, "Se": -1.23}, "mean_basin_volumes_Å3": {"Zr": 14.6, "Te": 36.5, "Se": 29.2}}, "ground_state": {"method": "r²SCAN+rVV10", "program": "our DFT code", "energy_above_hull_meV_per_atom": 99, "magnetic_order": "none"}, "run_times": {"this_property": ["Our DFT code, r²SCAN+rVV10 single point with Bader charges (5 atoms, 800 k-points): 31 s on 4 vCPUs (Intel Xeon)."]}}